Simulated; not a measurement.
{"formula": "PdSi", "space_group": "Pnma", "property": "thermal expansion", "method": {"name": "the quasi-harmonic approximation to first order (Grüneisen's relation), by finite displacements in r²SCAN", "program": "The DFT code for the forces and stresses, with our own scripts for the phonons and their sums", "known_error": "In our test of r²SCAN on 24 metals, mostly elements, the mean coefficient near 300 K was typically 10% from the measured one, and nine in ten were within 27%, while along an axis r²SCAN and PBEsol differed by up to 7 × 10⁻⁶/K in seven metals, and by 17 in a layered one."}, "notes": ["The phonons are frozen waves at 6 special wavevectors, in supercells of up to 32 atoms, with the crystal pulled and pushed by up to 0.8%.", "The modes and the stiffness are kept as at 0 K, so above 300 K a real crystal's coefficient usually rises further than these do.", "The full quasi-harmonic approximation, which lets the crystal soften as it swells, is no surer than the first order. Here the full approximation takes each frequency as a straight line in the strain. In our test on seven cubic crystals, a fifth to a third of its rise over the first-order value came from that simplification.", "In our test, a finer set of wavevectors typically moved the Grüneisen parameter of a group of modes by under 0.1, but by up to 0.4, and its mean frequency by up to 6%.", "The listed modes are at the volume of 0 K, and their Grüneisen parameters are for pressure from all sides. A single mode's is less sure than a group's, above all at a low frequency.", "In a metal the axes are much less sure than their mean.", "Left out are defects, melting and other changes of phase, and any anharmonicity beyond the modes' shift with strain.", "A mean coefficient is over the directions, and at one temperature unless a range is named. The bulk moduli are Reuss's bound. Those at 0 and 300 K are the static lattice's at those temperatures' volumes, so they have only the softening that comes from swelling. The modes are grouped by frequency, and their Grüneisen parameters are weighted by heat capacity. Those, the thermal pressures and any compliances are at the volume of 0 K with zero-point motion, and the mean coefficient is the thermal pressure over three times the modulus there.", "Wavevectors q are in the reciprocal axes of the conventional cell."], "caution": "Some of these results are doubtful; see the notes after them.", "values": {"mean_linear_expansion_at_300_K_1e-6_per_K": 10.0, "expansion_by_axis_at_300_K_1e-6_per_K": {"a": 14.0, "b": -4.6, "c": 21}, "thermal_pressure_by_axis_at_300_K_MPa_per_K": {"a": 5.1, "b": 3.9, "c": 6.0}, "compliances_at_0_K_per_TPa": {"S11": 6.04, "S22": 12.1, "S33": 7.24, "S12": -3.76, "S13": -0.42, "S23": -5.36}, "mean_linear_expansion_by_temperature_1e-6_per_K": {"100 K": 5.7, "200 K": 8.9, "300 K": 10.0, "400 K": 10.4, "500 K": 10.6, "700 K": 10.8, "1000 K": null, "1300 K": null}, "mean_linear_expansion_from_300_to_1000_K_1e-6_per_K": null, "fully_quasi_harmonic_expansion_at_300_K_1e-6_per_K": 10.6, "mean_gruneisen_parameter_at_300_K": 1.84, "mean_frequency_by_half_of_the_modes_cm-1": {"lower": 123, "upper": 290}, "gruneisen_parameter_by_half_of_the_modes": {"lower": 1.7, "upper": 2.0}, "part_of_mean_expansion_by_half_of_the_modes_1e-6_per_K": {"lower": 5.0, "upper": 5.0}, "thermal_pressure_at_300_K_MPa_per_K": 4.7, "zero_point_swelling_percent_of_volume": 0.49, "volume_at_300_K_Å3_per_atom": 14.92, "density_at_300_K_g_per_cm3": 7.48, "static_bulk_modulus_GPa": 162, "bulk_modulus_at_0_K_GPa": 158, "bulk_modulus_at_300_K_GPa": 153, "heat_capacity_at_constant_pressure_at_300_K_J_per_K_mol_atoms": 23.3, "specific_heat_at_300_K_J_per_g_K": 0.346, "electrons_part_of_heat_capacity_J_per_K_mol_atoms": 0.2, "calculated_wavevectors": [{"at": "q = (0, 0, 1/2)", "percent_of_zone": 12.5, "modes_as_cm-1_and_gruneisen_parameter": [[69, 1.7], [69, 1.7], [84, 1.5], [84, 1.5], [108, 3.3], [108, 3.3], [129, 1.6], [129, 1.6], [146, 2.2], [146, 2.2], [178, 1.39], [178, 1.39], [242, 2.35], [242, 2.35], [253, 1.92], [253, 1.92], [263, 2.13], [263, 2.13], [270, 2.42], [270, 2.42], [330, 1.61], [330, 1.61], [368, 1.52], [368, 1.52]]}, {"at": "q = (1/2, 0, 1/2)", "percent_of_zone": 12.5, "modes_as_cm-1_and_gruneisen_parameter": [[85, 2.2], [85, 2.2], [102, 1.1], [102, 1.1], [107, 3.0], [107, 3.0], [120, 1.7], [120, 1.7], [146, 2.4], [146, 2.4], [159, 1.8], [159, 1.8], [248, 2.21], [248, 2.21], [251, 1.8], [251, 1.8], [264, 2.81], [264, 2.81], [266, 2.21], [266, 2.21], [334, 1.48], [334, 1.48], [366, 1.46], [366, 1.46]]}, {"at": "q = (0, 1/4, 1/2)", "percent_of_zone": 25.0, "modes_as_cm-1_and_gruneisen_parameter": [[71, 0.0], [71, 0.0], [94, 1.7], [94, 1.7], [105, 2.5], [105, 2.5], [142, 2.3], [142, 2.3], [150, 2.2], [150, 2.2], [178, 1.31], [178, 1.31], [229, 2.35], [229, 2.35], [251, 2.19], [251, 2.19], [282, 2.15], [282, 2.15], [295, 2.13], [295, 2.13], [328, 1.64], [328, 1.64], [355, 1.45], [355, 1.45]]}, {"at": "q = (1/2, 1/4, 1/2)", "percent_of_zone": 25.0, "modes_as_cm-1_and_gruneisen_parameter": [[84, 1.1], [84, 1.1], [100, 1.8], [100, 1.8], [115, 1.3], [115, 1.3], [125, 1.6], [125, 1.6], [145, 2.5], [145, 2.5], [160, 2.0], [160, 2.0], [230, 2.12], [230, 2.12], [241, 2.49], [241, 2.49], [290, 2.17], [290, 2.17], [294, 1.92], [294, 1.92], [330, 1.57], [330, 1.57], [359, 1.49], [359, 1.49]]}, {"at": "q = (0, 1/2, 1/2)", "percent_of_zone": 12.5, "modes_as_cm-1_and_gruneisen_parameter": [[90, 0.3], [90, 0.3], [94, 1.0], [94, 1.0], [108, 2.4], [108, 2.4], [140, 2.3], [140, 2.3], [153, 1.9], [153, 1.9], [182, 1.43], [182, 1.43], [229, 2.41], [229, 2.41], [243, 2.14], [243, 2.14], [291, 2.19], [291, 2.19], [312, 1.89], [312, 1.89], [325, 1.69], [325, 1.69], [359, 1.4], [359, 1.4]]}, {"at": "q = (1/2, 1/2, 1/2)", "percent_of_zone": 12.5, "modes_as_cm-1_and_gruneisen_parameter": [[97, 1.1], [97, 1.1], [97, 1.1], [97, 1.1], [132, 1.8], [132, 1.8], [132, 1.8], [132, 1.8], [145, 1.9], [145, 1.9], [145, 1.9], [145, 1.9], [227, 2.43], [227, 2.43], [227, 2.43], [227, 2.43], [308, 1.9], [308, 1.9], [308, 1.9], [308, 1.9], [336, 1.61], [336, 1.61], [336, 1.61], [336, 1.61]]}]}, "measured": ["Measured: density 7.76 g/cm³ (MnP type).", "Measured: density 7.69 g/cm³.", "Measured: linear thermal expansion coefficient 16 10⁻⁶/K.", "Measured: volume 14.65 Å³/atom (diffraction).", "Measured: volume 14.51 Å³/atom (diffraction)."], "structure": {"cell": {"a": 5.582, "b": 3.451, "c": 6.132}, "sites": [["Pd", "4c", 0.0029, 0.25, 0.1912], ["Si", "4c", 0.1761, 0.25, 0.5723]], "relaxed_in": "r²SCAN", "starting_structure": "a measured one from the Crystallography Open Database"}, "ground_state": {"method": "r²SCAN", "program": "dft", "energy_above_hull_meV_per_atom": 2, "magnetic_order": "none"}, "notes_on_the_results": {"notes": ["The wavevectors were chosen by the learned potentials PET-OMAD and PET-MAD, which give 14.5 and 9.1 × 10⁻⁶/K for the mean coefficient at 300 K, on structures that the potentials relaxed and DFT didn't. In our tests such a set typically missed a denser one's mean coefficient by 1%, and one time in ten by 4%, and an axis by three times as much.", "By 1000 K its length along an axis has changed by over 1.7%, beyond which this first-order theory isn't trusted. At face value, and if the crystal stays solid, its mean coefficients in 10⁻⁶/K are 10.9 at 1000 K, 11.0 at 1300 K and an average of 10.7 from 300 to 1000 K, none of which is counted as a result.", "No mode at these wavevectors has a negative Grüneisen parameter.", "In DFT the crystal has no imaginary mode at the wavevectors that were calculated for these numbers, near the volume that zero-point motion gives it. The electrons are smeared by 0.25 eV, which can hide an instability that comes from states near the Fermi level. The crystal is stable throughout the zone in the learned potentials PET-OMAD, PET-MAD and PET-OMat, on structures that the potentials relaxed and DFT didn't.", "A separate calculation of its harmonic spectrum, by frozen waves, found no imaginary mode at its own wavevectors."]}, "run_times": {"this_property": ["The learned potential PET-OMAD, relaxation, and quasi-harmonic phonons in supercells (8-atom unit cell): 1.7 min on 4 vCPUs (Intel Xeon).", "The learned potential PET-MAD, relaxation, and quasi-harmonic phonons in supercells (8-atom unit cell): 2.4 min on 4 vCPUs (Intel Xeon).", "The learned potential PET-OMat, relaxation, and quasi-harmonic phonons in supercells (8-atom unit cell): 99 s on 4 vCPUs (Intel Xeon).", "r²SCAN single point, 24 runs (8 atoms, 672 k-points): 20 to 29 s each on 4 vCPUs (AMD EPYC), summing to 9.6 min.", "r²SCAN single point, 120 runs: from 10 s (16 atoms, 108 k-points) to 36 s (32 atoms, 4×4×4 k-mesh) on 16 vCPUs (AMD EPYC), summing to 37 min.", "Together these used 11 vCPU-hours."]}}